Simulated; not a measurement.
{"formula": "BaSrAuO3", "space_group": "C2/m", "property": "electric field gradients and quadrupole couplings", "method": {"name": "r²SCAN", "program": "dft", "known_error": "In our tests on 74 crystals, none a known magnet or with a U, 83 quadrupole couplings lay typically 10% from the measured ones, but small ones can be far off, and in four salts with nearly degenerate d orbitals Fe's Mössbauer splittings were mostly 1.6 to 3 times too large."}, "notes": ["The gradients are for atoms at rest. Vzz is the tensor's principal value of largest size. A coupling is the size of eQVzz/h, for the isotope's tabulated quadrupole moment Q (Stone, IAEA, INDC(NDS)-0833, 2021). A site's number counts its element's sites in the structure's order. The gradients are calculated with harder PAW data than usual, which can change the gradients at elements other than Au by about a tenth.", "Spin–orbit coupling is left out, which can move the gradients at and beside Au. In our tests it moved some heavy elements' by next to nothing, and Bi's in Bi₂Se₃ by over half.", "The remaining notes are on the crystal's structure and ground state.", "The ground state leaves out spin–orbit coupling, which may narrow its gap.", "r²SCAN can choose the wrong magnetic order, or give one to a crystal that really has none."], "caution": "Some of these results are doubtful; see the notes after them.", "structure": {"cell": {"a": 13.445, "b": 4.377, "c": 7.283, "beta": 105.53}, "sites": [["Ba", "4i", 0.1453, 0, 0.0747], ["Sr", "4i", 0.1467, 0, 0.5709], ["Au", "4i", 0.4982, 0, 0.7342], ["O", "4i", 0.0005, 0, 0.2682], ["O", "4i", 0.3375, 0, 0.6582], ["O", "4i", 0.3421, 0, 0.1844]], "relaxed_in": "r²SCAN", "starting_structure": "a calculated one from the Alexandria database"}, "values": {"sites": {"Ba": {"Vzz_1e21_V_per_m2": -4.5, "asymmetry": 0.79, "isotope": "137Ba", "quadrupole_coupling_size_MHz": 25.7, "highest_NQR_line_MHz": 14.1}, "Sr": {"Vzz_1e21_V_per_m2": -5.82, "asymmetry": 0.06, "isotope": "87Sr", "quadrupole_coupling_size_MHz": 42.9, "highest_NQR_line_MHz": 7.16}, "O1": {"Vzz_1e21_V_per_m2": 16.1, "asymmetry": 0.1, "isotope": "17O", "quadrupole_coupling_size_MHz": 9.94, "highest_NQR_line_MHz": 2.97}, "O2": {"Vzz_1e21_V_per_m2": 9.99, "asymmetry": 0.04, "isotope": "17O", "quadrupole_coupling_size_MHz": 6.18, "highest_NQR_line_MHz": 1.85}, "O3": {"Vzz_1e21_V_per_m2": 9.73, "asymmetry": 0.0, "isotope": "17O", "quadrupole_coupling_size_MHz": 6.02, "highest_NQR_line_MHz": 1.81}}}, "ground_state": {"method": "r²SCAN", "program": "dft", "energy_above_hull_meV_per_atom": 78, "magnetic_order": "antiferromagnetic", "kind_of_order_is_decided_in_this_method": false}, "notes_on_the_results": {"notes": ["The run for the nuclei lost most of the crystal's weak moments, so its values aren't those of the magnetic state.", "By Löwdin's projections, Au's d orbitals hold 9.29 electrons, and dxy + dx²−y² − (dxz + dyz)/2 − dz² is −0.30, with z along the axis of Vzz. These counts move charge from anions to cations, so they compare only between sites with like neighbours, and to about 0.03 electron. A positive imbalance makes Vzz more positive, but uneven p orbitals, which aren't counted, often outweigh it.", "The remaining notes are on the crystal's structure and ground state.", "The magnetic order is undecided, since the lowest states are too close to rank with confidence.", "In r²SCAN, a gap as narrow as this crystal's is often half the real one, or less."]}, "run_times": {"this_property": ["r²SCAN single point with electric field gradients (24 atoms, 486 k-points, spin-polarised, 800 eV cutoff): 13 min on 32 vCPUs (AMD EPYC).", "r²SCAN single point with electric field gradients (24 atoms, 245 k-points, spin-polarised, 800 eV cutoff): 27 min on 16 vCPUs (Intel Xeon).", "r²SCAN single point (24 atoms, 256 k-points, spin-polarised): 5.0 min on 16 vCPUs (AMD EPYC).", "Together these used 15 vCPU-hours."]}}